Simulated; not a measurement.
{"formula": "La4Co3O10", "space_group": "P2_1/c", "property": "magnetic moments under pressure", "method": {"name": "r²SCAN+U (U = 2.3 eV on Co), from cells of slightly less and more volume with the shape and atoms relaxed, at 0 K", "program": "dft", "known_error": "In our tests of r²SCAN on three strongly magnetic metals, the net moment's fall with pressure was within 12% of the measured one in two of them, but three times too small in YFe₂, and in 29 crystals whose d ln m/d ln V was 1 or more, another meta-GGA found no magnetic order in half, and typically differed by a factor of two in the rest."}, "notes": ["The remaining notes are on the crystal's structure and ground state.", "r²SCAN+U can choose the wrong magnetic order, or give one to a crystal that really has none."], "caution": "Some of these results are doubtful; see the notes after them.", "structure": {"cell": {"a": 28.476, "b": 5.483, "c": 5.396, "beta": 90.49}, "sites": [["La", "4e", 0.0673, 0.0023, 0.4806], ["La", "4e", 0.1997, 0.0101, 0.4985], ["La", "4e", 0.3005, 0.5116, 0.5019], ["La", "4e", 0.4327, -0.0001, 0.0197], ["Co", "2a", 0, 0, 0], ["Co", "2d", 0.5, 0, 0.5], ["Co", "4e", 0.1377, 0.5037, 0.4948], ["Co", "4e", 0.3617, 0.0016, 0.5054], ["O", "4e", 0.0102, 0.221, 0.7203], ["O", "4e", 0.0658, 0.5648, 0.5064], ["O", "4e", 0.1331, 0.2512, 0.244], ["O", "4e", 0.1468, 0.7505, 0.2457], ["O", "4e", 0.218, 0.0454, 0.9979], ["O", "4e", 0.2823, 0.5467, 1.0023], ["O", "4e", 0.3533, 0.2501, 0.7543], ["O", "4e", 0.3671, 0.751, 0.7565], ["O", "4e", 0.434, 0.0644, 0.4936], ["O", "4e", 0.4902, 0.717, 0.2835]], "relaxed_in": "r²SCAN+U (U = 2.3 eV on Co)", "starting_structure": "a calculated one from the Materials Project"}, "values": {"hydrostatic_bulk_modulus_GPa": 155}, "ground_state": {"method": "r²SCAN+U", "program": "dft", "energy_above_hull_meV_per_atom": 0, "magnetic_order": "ferromagnetic"}, "notes_on_the_results": {"notes": ["With 2% less and more volume (steps of 0.02 in ln V), and the shape and atoms relaxed, in the same magnetic order, the pressure changes by +3.25 and −2.93 GPa, which is a bulk modulus of 155 GPa. Each 1% of volume changes a by 0.34%, b by 0.33% and c by 0.34%, and the angles too.", "The integral of the spin density's size, which is 0.37 μB per atom, changes by −1.23% when squeezed and by +1.24% when stretched, so d ln m/d ln V is 0.62. The net moment doesn't change.", "Its elastic constants didn't settle whether the structure is mechanically stable, and these results are for it with its symmetry kept.", "The remaining notes are on the crystal's structure and ground state.", "The crystal comes out as a metal with its U, which suits insulators: a U favours moments, and an order of charges or orbitals that would open a gap can be missed."]}, "run_times": {"this_property": ["r²SCAN+U relaxation (68 atoms, 50 k-points, spin-polarised, 13 steps): 18 min on 16 vCPUs (AMD EPYC).", "r²SCAN+U relaxation in a fixed cell, 9 runs (68 atoms, 126 k-points, spin-polarised): from 12 min (6 steps) to 54 min (7 steps) on 16 vCPUs, summing to 3.7 h.", "Together these used 63 vCPU-hours."]}}